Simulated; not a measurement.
{"formula": "TiNi14Ga", "space_group": "P4/mmm", "property": "magnetocrystalline anisotropy and orbital moments", "method": {"name": "r²SCAN with spin–orbit coupling, in the projected form, by second variation, summed by tetrahedra, without the spins' canting", "program": "dft", "known_error": "On 20 ferromagnetic metals in our tests, given their measured structures and orders, it had the measured easy direction for 16 and the anisotropy constant within a factor of two for 10, but another order can reverse its sign. r²SCAN has no unique form for spins that can tilt. On 60 random magnets with small cells, in the DFT code but with smearing, older PAW data and coarser k-meshes, the spin–orbit part in its multicollinear form, which we trust less, differed from the projected form's by a median of 21%, and had the other sign for 6."}, "notes": ["The anisotropy field is 2K/M, the magnetic hardness is √(K/μ₀M²), and the bound on the energy product is for a coercivity as large as that field.", "The anisotropy is for 0 K, and includes the dipolar energy. We haven't tested the orbital moments against measurements.", "An element's sites are numbered as they come in the structure.", "The remaining notes are on the crystal's structure and ground state.", "r²SCAN can give a metal moments that are too large, or that the real one lacks, and can choose the wrong order."], "values": {"anisotropy_constant_MJ_per_m3": 0.49, "anisotropy_energy_meV_per_magnetic_atom": 0.045, "easy_axis": "c", "direction_is_clear_of_the_k_point_error": true, "anisotropy_field_T": 2.5, "magnetic_hardness_parameter": 1.58, "bound_on_the_energy_product_kJ_per_m3": 49, "spin_magnetisation_T": 0.5, "orbital_moments_μB": {"spins along c": {"Ti": -0.006, "Ni1": 0.078, "Ni2": 0.084, "Ni3": 0.042, "Ni4": 0.013, "Ni5": 0.037}, "spins along a": {"Ti": -0.006, "Ni1": 0.08, "Ni2": 0.09, "Ni3": 0.049, "Ni4": 0.017, "Ni5": 0.032}}}, "structure": {"cell": {"a": 4.973, "c": 7.052}, "sites": [["Ti", "1a", 0, 0, 0], ["Ni", "1b", 0, 0, 0.5], ["Ni", "1d", 0.5, 0.5, 0.5], ["Ni", "2e", 0, 0.5, 0.5], ["Ni", "2f", 0, 0.5, 0], ["Ni", "8r", 0.2503, 0.2503, 0.2565], ["Ga", "1c", 0.5, 0.5, 0]], "relaxed_in": "r²SCAN", "starting_structure": "a calculated one from the Alexandria database"}, "ground_state": {"method": "r²SCAN", "program": "dft", "energy_above_hull_meV_per_atom": 45, "magnetic_order": "ferromagnetic"}, "notes_on_the_results": {"notes": ["Spin–orbit coupling is added to the collinear state by second variation. In r²SCAN the spin moments within atomic spheres are Ti −0.23, Ni1 0.98, Ni2 0.84, Ni3 0.77, Ni4 0.30, Ni5 0.57 μB.", "The easy axis is c. Spins at right angles to it, along a, cost 0.045 meV per magnetic atom more, so K = 0.49 MJ/m³, to within about 0.09 from the k-points and how they are summed.", "In meV per magnetic atom, the energy along a less that along c is made of +0.0299 from spin–orbit coupling in second variation with smearing, +0.0169 from removing the smearing and −0.0023 from the dipolar fields between the atoms (without a sample's shape). Half the change in each element's spin–orbit energy is Ti −0.0005, Ni +0.0296, Ga +0.0006. That splits what two elements cause together equally between them, and would add up to the first part if second order were exact. The shares leave out what removing the smearing adds, so they are at best a rough guide to which element causes the anisotropy.", "Orbital moments are means over a site's atoms, projected on orthogonalised (Löwdin) atomic orbitals, in second variation, and positive where parallel to the atom's spin.", "The dipolar part is summed over the spin density of the run without spin–orbit coupling. It leaves out each atom's field on itself, taking an atom to be all the points that lie nearest to it.", "In its projected form, r²SCAN sees the spin density only along the direction that is being tested, so a tilt of the spins away from that direction has no exchange field. Symmetry lets the spins cant when they lie along some of these directions. The projected form leaves out the energy of that canting, which can exceed the whole anisotropy, and reverse its sign.", "By the DFT code's own check, the state without spin–orbit coupling may be unstable. No lower one was sought, and it could have another anisotropy.", "The finest k-mesh has 5,832 points. The directions' energies are summed on it by tetrahedra, which have no smearing but converge more slowly with the k-mesh. The density, the spin and orbital moments and the elements' shares have a Gaussian smearing of 0.1 eV. The PAW data and the cutoff, of 528 eV, are the defaults of the DFT code."]}, "run_times": {"this_property": ["r²SCAN single point (16 atoms, 216 k-points, spin-polarised): 20 s on 8 vCPUs (Intel Xeon).", "NumPy and SciPy, dipolar sum over the spin density: 6 s on 8 vCPUs (Intel Xeon).", "r²SCAN single point with force-theorem magnetic anisotropy, continued from the converged state, 2 runs (16 atoms, 216 k-points, spin-polarised): 3.5 min (1,728-point k-mesh for the non-self-consistent bands) and 7.9 min (5,832-point k-mesh for the non-self-consistent bands) on 8 vCPUs (Intel Xeon).", "Together these used 95 vCPU-minutes."]}}